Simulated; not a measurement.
{"material": "amorphous Ta₆₇Ba₃₃ oxide", "family": "optical oxide films and glasses", "design": {"base": "Ta", "second": "Ba", "second_percent": 33, "third": null, "third_percent": 0, "fourth": null, "fourth_percent": 0}, "nominal_atomic_percent": {"Ba": 10.98, "O": 66.72, "Ta": 22.3}, "method": "One cell of this glass, which learned potentials quenched from the melt and DFT then relaxed. One cell's values scatter about the glass's. Springs kept the hot anions from pairing. So fast a quench leaves more disorder than a real glass has, and the composition may really crystallise or unmix. VASP then calculated the cells in r²SCAN+rVV10 at one k-point, without spin. A cell counts as relaxed if no force is over 0.15 eV/Å. A learned potential proposes how the ions follow a strain or a field, and directions in which it slides are pinned. That can leave one cell's modulus a fifth too high. The moduli are Voigt's averages, an upper bound. Neighbours are counted within 1.32 times the cation's usual distance to its three nearest anions, and their means are over the cations. The mean bond length averages each kind of bond's median. The formation energy is from the elements' crystals and molecules, whose runs had their own cutoff and k-meshes, with no correction. The electrons' responses are plain r²SCAN's. The spectrum is of independent electrons on a finer mesh, with the empty bands raised by HSE06's shift. Tauc's line is fitted where α is 30,000 to 200,000 per cm, and no gap is given where it ends well below the cells' lowest transitions. The index is at 633 nm, from ε∞ in a finite field, with that spectrum's dispersion.", "check_against_measurements": {"summary": "Against measurements on dense films and bulk glasses of oxides and oxynitrides, this method's mean error, and its root-mean-square error in a change, were: density 1% low and 5% (45 cases); Young's modulus 18% low and 21% (29 cases); index 1% high and 3% (34 cases); dielectric constant κ 3% low and 37% (76 cases); Tauc gap 13% low and 23% (31 cases, and 1 with no value). Over amorphous materials of all sorts, they were 1% high and 2% for 50 bond lengths, and 1% high and 13% for 53 coordination numbers. No formation energy or thermal conductivity was compared.", "properties": {"density": {"bar": "met", "least_change_taken_as_resolved": "12%"}, "Young's modulus": {"bar": "missed, with an error in a change of 21% (23% among films), against a bar of 11% and 64% for predicting no change", "least_change_taken_as_resolved": "26%"}, "refractive index": {"bar": "missed, with an error in a change of 4.1% among films, against a bar of 3.5% and 19% for predicting no change", "least_change_taken_as_resolved": "7%"}, "dielectric constant κ": {"bar": "missed, with an error in a change of 37% (45% among films), against a bar of 15% and 90% for predicting no change", "least_change_taken_as_resolved": "57%"}, "Tauc gap": {"bar": "missed, with an error in a change of 23%, against a bar of 9% and 39% for predicting no change", "least_change_taken_as_resolved": "26%"}, "mean bond length": {"bar": "missed, with an error in a change of 2.7% among films, against a bar of 2% and 22% for predicting no change", "least_change_taken_as_resolved": "4%"}, "mean coordination number": {"bar": "missed, with an error in a change of 13% (15% among films), against a bar of 10% and 69% for predicting no change", "least_change_taken_as_resolved": "17%"}}}, "atoms_in_the_cell": {"Ba": 11, "O": 66, "Ta": 22}, "density_g_per_cm3": 6.934, "youngs_modulus_gpa": 64.646, "mean_coordination": 6.485, "mean_bond_length_angstrom": 2.311, "formation_energy_ev_per_atom": -3.196, "static_dielectric_constant": 13.48, "refractive_index": 1.941, "tauc_gap_ev": 4.914, "bulk_modulus_gpa": 59.934, "shear_modulus_gpa": 24.483, "electronic_dielectric_constant": 3.644, "hse06_gap_between_levels_at_gamma_ev": 4.742, "failures": [], "structure_from_the_learned_potential": {"cubic_cell_side_angstrom": 11.743, "positions_angstrom": {"Ba": [[11.238, 11.28, 3.735], [10.133, 6.376, 5.227], [2.15, 2.767, 6.261], [8.861, 0.229, 0.475], [5.492, 8.461, 11.19], [2.028, 7.144, 9.127], [0.138, 0.377, 9.017], [2.054, 7.91, 3.023], [7.355, 4.443, 11.672], [10.215, 8.622, 8.582], [4.645, 1.166, 9.735]], "O": [[7.19, 0.053, 8.216], [4.629, 4.137, 1.275], [6.884, 3.325, 5.545], [2.806, 3.862, 3.968], [3.315, 3.484, 10.773], [8.794, 3.598, 9.119], [8.868, 7.557, 3.459], [5.175, 10.188, 9.176], [6.56, 10.678, 0.957], [5.466, 11.087, 3.66], [2.296, 1.911, 8.755], [3.833, 6.439, 11.288], [0.045, 3.188, 4.079], [6.375, 6.103, 9.628], [11.165, 1.413, 1.753], [2.005, 0.287, 2.06], [6.738, 5.8, 6.54], [2.467, 11.481, 6.037], [3.736, 1.362, 4.079], [1.315, 5.15, 11.127], [9.581, 1.797, 4.059], [1.4, 0.192, 11.36], [7.076, 7.367, 1.07], [0.622, 9.889, 1.692], [11.681, 3.401, 8.661], [4.35, 4.11, 6.507], [3.745, 9.771, 1.85], [9.512, 0.761, 9.753], [0.65, 9.174, 5.017], [11.436, 1.29, 6.266], [8.811, 2.814, 1.358], [7.168, 1.817, 10.758], [3.545, 9.592, 4.766], [9.31, 4.524, 3.635], [10.212, 4.117, 6.556], [11.451, 6.242, 8.027], [5.065, 1.465, 1.838], [0.845, 9.71, 7.837], [2.24, 5.589, 1.872], [1.809, 9.112, 11.366], [0.767, 5.924, 4.179], [8.061, 9.706, 6.366], [6.247, 8.675, 4.459], [9.676, 9.048, 0.912], [3.994, 11.412, 0.057], [4.839, 1.137, 6.454], [5.72, 8.072, 7.295], [9.461, 5.911, 0.923], [8.721, 1.781, 6.971], [6.421, 2.476, 8.223], [10.954, 10.119, 10.613], [5.409, 10.357, 6.299], [4.583, 6.552, 4.942], [10.399, 5.079, 10.438], [8.712, 10.492, 3.56], [5.358, 3.897, 3.697], [11.417, 7.414, 10.684], [2.268, 4.739, 8.403], [11.505, 4.296, 1.681], [8.899, 6.312, 8.099], [11.731, 7.225, 1.373], [2.28, 2.947, 1.684], [3.026, 8.209, 6.794], [7.539, 8.656, 8.899], [7.177, 0.4, 5.255], [0.606, 2.585, 11.097]], "Ta": [[1.726, 3.474, 9.594], [5.523, 4.82, 5.426], [3.176, 4.942, 0.307], [1.056, 1.643, 0.899], [10.398, 4.79, 8.518], [11.351, 5.751, 0.191], [7.361, 10.304, 4.735], [1.189, 4.472, 3.187], [2.302, 10.618, 0.735], [4.803, 8.303, 5.606], [6.514, 10.064, 7.95], [8.788, 7.526, 1.668], [1.866, 9.629, 6.306], [4.119, 2.9, 2.741], [5.067, 11.279, 1.738], [10.022, 3.188, 2.675], [6.697, 1.778, 6.493], [10.079, 2.39, 5.799], [4.209, 11.621, 5.142], [11.533, 8.934, 0.154], [7.092, 6.807, 8.151], [8.13, 1.851, 9.181]]}}, "structure_relaxed_by_dft": {"cubic_cell_side_angstrom": 11.617, "positions_angstrom": {"Ba": [[11.296, 11.378, 3.839], [10.395, 6.385, 5.276], [2.129, 2.757, 6.046], [8.761, 0.167, 0.425], [5.442, 8.32, 11.17], [1.948, 7.182, 9.016], [0.108, 0.446, 8.935], [2.072, 7.75, 2.998], [7.38, 4.415, 11.469], [9.96, 8.685, 8.584], [4.467, 1.114, 9.609]], "O": [[6.829, 0.026, 8.438], [4.761, 4.198, 1.052], [7.257, 3.425, 5.332], [3.143, 3.863, 3.772], [3.362, 3.532, 10.414], [8.596, 3.55, 9.061], [8.673, 7.19, 3.661], [4.773, 9.965, 9.138], [6.565, 10.415, 0.934], [5.428, 10.831, 3.602], [2.181, 1.929, 8.517], [3.722, 6.467, 11.001], [0.588, 2.589, 3.39], [6.113, 5.941, 9.558], [10.951, 1.292, 1.548], [2.007, 0.305, 2.095], [6.764, 5.76, 6.472], [2.291, 11.394, 5.696], [3.961, 1.429, 3.96], [1.295, 5.123, 10.888], [9.446, 1.62, 3.892], [1.46, 0.227, 11.265], [6.973, 7.124, 1.179], [0.645, 9.79, 1.78], [11.466, 3.455, 8.613], [4.818, 3.609, 6.057], [3.751, 9.587, 1.784], [9.336, 0.695, 9.524], [0.566, 8.95, 4.95], [11.0, 1.814, 6.114], [8.735, 2.886, 1.434], [7.05, 1.791, 10.67], [3.485, 9.46, 4.676], [9.837, 4.07, 4.095], [9.697, 4.271, 6.669], [11.23, 6.267, 7.953], [5.316, 1.436, 1.762], [0.824, 9.688, 7.712], [2.295, 5.53, 1.724], [1.707, 9.033, 11.268], [0.939, 5.514, 4.197], [7.839, 9.794, 6.537], [6.266, 8.576, 4.545], [9.538, 8.908, 1.152], [3.984, 11.342, 0.12], [4.473, 1.113, 6.593], [5.553, 7.94, 7.276], [9.421, 5.792, 1.138], [8.252, 1.731, 6.854], [6.173, 2.559, 8.17], [10.707, 10.1, 10.679], [5.175, 10.186, 6.315], [4.63, 6.4, 4.843], [10.138, 5.016, 10.46], [8.634, 10.443, 3.797], [5.755, 3.976, 3.359], [11.196, 7.377, 10.637], [2.224, 4.729, 8.072], [11.499, 4.177, 1.572], [8.718, 6.362, 8.352], [0.023, 7.135, 1.452], [2.57, 2.92, 1.457], [2.918, 8.044, 6.642], [7.254, 8.564, 8.999], [6.531, 0.517, 5.266], [0.732, 2.566, 10.959]], "Ta": [[1.684, 3.525, 9.345], [5.807, 4.81, 5.118], [3.221, 4.903, 0.127], [1.106, 1.663, 0.928], [10.149, 4.816, 8.49], [11.234, 5.689, 0.208], [7.187, 10.291, 4.841], [1.445, 4.263, 2.974], [2.294, 10.48, 0.776], [4.717, 8.181, 5.558], [6.218, 9.942, 8.016], [8.65, 7.349, 1.863], [1.82, 9.527, 6.151], [4.4, 2.94, 2.534], [5.111, 11.117, 1.707], [10.111, 2.916, 2.597], [6.253, 2.094, 6.39], [9.467, 2.663, 5.613], [4.208, 11.561, 5.087], [11.34, 8.856, 0.288], [6.903, 6.721, 8.164], [7.928, 1.789, 9.038]]}}, "run_times": ["melt and quench on the learned potential PET-MAD-S 1.6 (with VASP's single points, to correct its pressure), 6 runs (97 to 99 atoms): 6,395 to 12,802 s each on 4 vCPUs (AMD EPYC).", "r²SCAN+rVV10 relaxation in VASP, 6 runs (97 to 99 atoms): 869 to 3,307 s each on 16 vCPUs (AMD EPYC, Intel Xeon).", "r²SCAN response to a field in VASP, 4 runs (99 atoms): 1,307 to 3,634 s each on 16 vCPUs (AMD EPYC, Intel Xeon).", "r²SCAN response to a field in VASP (again, by damped steps, as the Born charges had missed their sum rule) (99 atoms): 5,341 s on 16 vCPUs (AMD EPYC).", "r²SCAN+rVV10 force constants in VASP, 4 runs (99 atoms): 1,162 to 1,863 s each on 16 vCPUs (AMD EPYC, Intel Xeon).", "r²SCAN+rVV10 elastic constants in VASP, 6 runs (97 to 99 atoms): 1,302 to 2,264 s each on 16 vCPUs (AMD EPYC, Intel Xeon).", "HSE06 levels in VASP, 4 runs (99 atoms): 308 to 427 s each on 16 vCPUs (AMD EPYC).", "r²SCAN optical spectrum in VASP, 4 runs (99 atoms): 662 to 1,082 s each on 16 vCPUs (Intel Xeon)."]}